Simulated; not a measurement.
{"material": "K(110) on Ta-ended TaN(0001) (tungsten carbide structure)", "family": "metal films on conducting carbides and nitrides", "design": {"metal": "K(110)", "substrate": "theta-TaN(0001):Ta"}, "interface": "K(110) on Ta-ended TaN(0001) (tungsten carbide structure)", "metal_structure": "bcc", "model": "A clean film on a clean face, at 0 K. It is strained to a common cell with at least six of its atoms to a layer, and never to a smaller one or a multiple of that, even where the two lattices match, so it usually meets the face at many different sites. The work of adhesion is the work to part them, or twice the metal's surface energy if that is less. The contact angle follows from it by the Young–Dupré equation.", "method": "r²SCAN+rVV10 with PAW at 450 eV, in the DFT code. The learned potential PET-MAD searched for the face's reconstruction and the film's placing, and DFT relaxed the lowest that it found, with the ceramic's lower half held and the film's outer layers rigid. There is no dipole correction. Each material's crystal and surface energy, and an insulator's band edges, were calculated once beforehand, and aren't among this design's timed runs.", "check_against_measurements": {"summary": "The work of adhesion was compared with published wetting, mostly read at second hand (Samsonov 1980, Xiao 1996, Nicholas 1998, Frage 2002, and others). Nearly all is of liquid drops, whose works were divided by 0.78, the median ratio of the liquids' measured tensions to the calculated surface energies. Only six pairs on these crystals were scored, too few for a verdict. Changes between Ag, Cu, Co and Ni on TiN were 0.89 J/m² off, against 1.68 for predicting none. The one change of substrate was 2.7 J/m² off, against a single doubtful angle for Co on ZrN, so the least change is supported only for a change of metal. On TiN and TiC, Ag, Cu, Co and Sn came out 0.5 to 1.2 J/m² too high. Pairs that reacted in the laboratory or were disputed were left out, though some are allowed here, such as Co on TiC. The angle was not scored, and the height is unchecked. Those six are all on the rock salt structure. Two that were found later, Cu on Mo₂C and Ag on Ti₂SnC, were missed by 0.1 and 0.2 J/m². The second was calculated to wet fully, so its value is just twice silver's surface energy. The other structures are unchecked, as are films of Sb, Bi and compounds.", "properties": {"work of adhesion": {"bar": "missed, with an error in a change of 1.30 J/m² where at most 0.45 was allowed, on 4 independent changes where 8 were needed", "least_change_taken_as_resolved": "1.5 J/m²"}}}, "warnings": ["This face's ending names its highest atoms, or an ionic crystal's highest cation, which needn't make up its whole outer plane."], "work_of_adhesion_J_per_m2": 0.26, "work_to_part_J_per_m2": 1.33, "work_to_part_before_sides_relax_J_per_m2": 1.35, "work_to_part_by_PET_MAD_J_per_m2": 1.53, "given_back_as_sides_relax_J_per_m2": {"film": 0.01, "ceramic": 0.0}, "contact_angle_degrees": 0, "metal_surface_energy_J_per_m2": 0.13, "ceramic_surface_energy_mean_of_both_faces_J_per_m2": 4.51, "first_layer_above_highest_ceramic_atom_angstrom": 3.22, "first_layer_to_nearest_ceramic_atom": {"K–Ta": {"least_angstrom": 3.26, "mean_angstrom": 3.48, "film_atoms": 6, "film_atoms_near_the_least": 4, "near_means_within_angstrom": 0.35}, "K–N": {"least_angstrom": 4.71, "mean_angstrom": 4.85, "film_atoms": 6, "film_atoms_near_the_least": 6, "near_means_within_angstrom": 0.35}}, "in_the_top_angstrom_of_a_cell_of_the_bare_face": "1 Ta", "area_angstrom2": 118.9, "film_principal_strains": [0.0263, -0.0281], "angle_as_laid_between_film_shortest_in_plane_bond_and_face_shortest_repeat_degrees": 10.9, "k_mesh": [3, 2, 1], "crystals": ["TaN is indexed in P-6m2, with a = 2.930 Å, c = 2.880 Å, as DFT relaxed it. It started from the Crystallography Open Database's entry 1538016, which PET-MAD relaxed first."], "structure_relaxed_by_PET_MAD": {"cell_angstrom": [[10.254, -2.537, 0.0], [5.86, 10.149, 0.0], [0.0, 0.0, 32.768]], "elements": ["Ta", "Ta", "Ta", "Ta", "Ta", "Ta", "Ta", "Ta", "Ta", "Ta", "Ta", "Ta", "Ta", "Ta", "Ta", "Ta", "N", "N", "N", "N", "N", "N", "N", "N", "N", "N", "N", "N", "N", "N", "N", "N", "Ta", "Ta", "Ta", "Ta", "Ta", "Ta", "Ta", "Ta", "Ta", "Ta", "Ta", "Ta", "Ta", "Ta", "Ta", "Ta", "N", "N", "N", "N", "N", "N", "N", "N", "N", "N", "N", "N", "N", "N", "N", "N", "Ta", "Ta", "Ta", "Ta", "Ta", "Ta", "Ta", "Ta", "Ta", "Ta", "Ta", "Ta", "Ta", "Ta", "Ta", "Ta", "N", "N", "N", "N", "N", "N", "N", "N", "N", "N", "N", "N", "N", "N", "N", "N", "K", "K", "K", "K", "K", "K", "K", "K", "K", "K", "K", "K", "K", "K", "K", "K", "K", "K", "K", "K", "K", "K", "K", "K"], "positions_angstrom": [[4.4, 7.61, 12.353], [7.33, 7.608, 12.396], [10.264, 7.609, 12.39], [13.182, 7.598, 12.389], [2.936, 5.07, 12.392], [5.859, 5.074, 12.383], [8.777, 5.068, 12.382], [11.719, 5.065, 12.395], [1.466, 2.528, 12.382], [4.387, 2.533, 12.389], [7.32, 2.522, 12.38], [10.258, 2.546, 12.377], [-0.006, -0.013, 12.395], [2.933, -0.007, 12.362], [5.86, 0.0, 12.388], [8.802, -0.007, 12.384], [11.713, 3.383, 10.916], [4.393, 5.922, 10.911], [7.323, 5.918, 10.916], [10.25, 5.921, 10.915], [10.252, 0.845, 10.915], [2.927, 3.382, 10.917], [5.856, 3.38, 10.914], [8.787, 3.382, 10.917], [8.787, -1.691, 10.917], [1.468, 0.844, 10.913], [4.39, 0.842, 10.915], [7.322, 0.846, 10.916], [13.183, 5.918, 10.913], [5.853, 8.456, 10.911], [8.789, 8.462, 10.914], [11.716, 8.455, 10.917], [4.394, 7.612, 9.483], [7.324, 7.612, 9.488], [10.254, 7.612, 9.487], [13.184, 7.612, 9.487], [2.929, 5.075, 9.488], [5.859, 5.074, 9.488], [8.79, 5.074, 9.487], [11.718, 5.075, 9.488], [1.465, 2.537, 9.487], [4.394, 2.537, 9.488], [7.324, 2.537, 9.487], [10.253, 2.537, 9.487], [0.0, 0.0, 9.488], [2.931, 0.0, 9.485], [5.859, -0.001, 9.487], [8.789, 0.001, 9.488], [11.719, 3.383, 8.089], [4.395, 5.92, 8.089], [7.325, 5.92, 8.089], [10.254, 5.92, 8.089], [10.254, 0.846, 8.089], [2.93, 3.383, 8.089], [5.86, 3.383, 8.089], [8.79, 3.383, 8.089], [8.79, -1.692, 8.089], [1.465, 0.846, 8.089], [4.395, 0.846, 8.089], [7.325, 0.846, 8.089], [13.184, 5.92, 8.089], [5.86, 8.458, 8.089], [8.79, 8.458, 8.089], [11.719, 8.458, 8.089], [4.395, 7.612, 6.539], [7.325, 7.612, 6.539], [10.255, 7.612, 6.539], [13.184, 7.612, 6.539], [2.93, 5.074, 6.539], [5.86, 5.074, 6.539], [8.79, 5.074, 6.539], [11.72, 5.074, 6.539], [1.465, 2.537, 6.539], [4.395, 2.537, 6.539], [7.325, 2.537, 6.539], [10.255, 2.537, 6.539], [0.0, -0.0, 6.539], [2.93, -0.0, 6.539], [5.86, -0.0, 6.539], [8.79, -0.0, 6.539], [11.72, 3.384, 5.5], [4.396, 5.921, 5.5], [7.326, 5.921, 5.5], [10.255, 5.921, 5.5], [10.255, 0.846, 5.5], [2.931, 3.384, 5.5], [5.861, 3.384, 5.5], [8.79, 3.384, 5.5], [8.79, -1.691, 5.5], [1.466, 0.846, 5.5], [4.396, 0.846, 5.5], [7.326, 0.846, 5.5], [13.185, 5.921, 5.5], [5.861, 8.458, 5.5], [8.79, 8.458, 5.5], [11.72, 8.458, 5.5], [11.438, 1.681, 15.697], [14.7, 5.014, 15.619], [18.379, 7.544, 15.691], [16.218, 0.812, 15.721], [20.216, 3.406, 15.714], [13.253, 9.304, 15.7], [8.603, 2.531, 19.704], [12.273, 5.475, 19.738], [15.907, 8.441, 19.698], [13.714, 1.233, 19.722], [17.374, 4.211, 19.712], [21.031, 7.168, 19.713], [11.112, 1.729, 23.519], [14.774, 4.69, 23.519], [18.436, 7.65, 23.519], [16.239, 0.461, 23.519], [19.901, 3.421, 23.519], [13.309, 8.918, 23.519], [8.548, 2.364, 27.268], [12.21, 5.324, 27.268], [15.873, 8.284, 27.268], [13.675, 1.095, 27.268], [17.338, 4.055, 27.268], [21.0, 7.015, 27.268]]}, "structure_relaxed_by_DFT": {"cell_angstrom": [[10.254, -2.537, 0.0], [5.86, 10.149, 0.0], [0.0, 0.0, 32.768]], "elements": ["Ta", "Ta", "Ta", "Ta", "Ta", "Ta", "Ta", "Ta", "Ta", "Ta", "Ta", "Ta", "Ta", "Ta", "Ta", "Ta", "N", "N", "N", "N", "N", "N", "N", "N", "N", "N", "N", "N", "N", "N", "N", "N", "Ta", "Ta", "Ta", "Ta", "Ta", "Ta", "Ta", "Ta", "Ta", "Ta", "Ta", "Ta", "Ta", "Ta", "Ta", "Ta", "N", "N", "N", "N", "N", "N", "N", "N", "N", "N", "N", "N", "N", "N", "N", "N", "Ta", "Ta", "Ta", "Ta", "Ta", "Ta", "Ta", "Ta", "Ta", "Ta", "Ta", "Ta", "Ta", "Ta", "Ta", "Ta", "N", "N", "N", "N", "N", "N", "N", "N", "N", "N", "N", "N", "N", "N", "N", "N", "K", "K", "K", "K", "K", "K", "K", "K", "K", "K", "K", "K", "K", "K", "K", "K", "K", "K", "K", "K", "K", "K", "K", "K"], "positions_angstrom": [[4.394, 7.614, 12.334], [7.324, 7.612, 12.383], [10.254, 7.617, 12.366], [13.181, 7.606, 12.366], [2.932, 5.077, 12.374], [5.857, 5.076, 12.366], [8.783, 5.07, 12.359], [11.719, 5.072, 12.373], [1.464, 2.531, 12.364], [4.387, 2.534, 12.369], [7.325, 2.535, 12.361], [10.247, 2.542, 12.359], [-0.005, 0.001, 12.378], [2.933, 0.002, 12.34], [5.854, 0.004, 12.37], [8.793, 0.004, 12.365], [11.719, 3.382, 10.912], [4.395, 5.918, 10.904], [7.324, 5.92, 10.91], [10.253, 5.92, 10.913], [10.255, 0.847, 10.908], [2.928, 3.382, 10.911], [5.859, 3.381, 10.913], [8.787, 3.383, 10.904], [8.787, -1.692, 10.913], [1.462, 0.844, 10.906], [4.395, 0.848, 10.902], [7.325, 0.843, 10.91], [13.181, 5.92, 10.904], [5.863, 8.459, 10.91], [8.79, 8.455, 10.908], [11.72, 8.458, 10.91], [4.394, 7.612, 9.484], [7.324, 7.612, 9.493], [10.254, 7.611, 9.49], [13.183, 7.613, 9.49], [2.928, 5.074, 9.491], [5.859, 5.074, 9.49], [8.788, 5.075, 9.49], [11.718, 5.074, 9.491], [1.464, 2.538, 9.49], [4.394, 2.538, 9.49], [7.323, 2.537, 9.489], [10.254, 2.537, 9.489], [-0.001, 0.0, 9.492], [2.929, -0.0, 9.484], [5.86, 0.0, 9.489], [8.789, -0.0, 9.49], [11.719, 3.383, 8.089], [4.395, 5.92, 8.089], [7.325, 5.92, 8.089], [10.254, 5.92, 8.089], [10.254, 0.846, 8.089], [2.93, 3.383, 8.089], [5.86, 3.383, 8.089], [8.79, 3.383, 8.089], [8.79, -1.692, 8.089], [1.465, 0.846, 8.089], [4.395, 0.846, 8.089], [7.325, 0.846, 8.089], [13.184, 5.92, 8.089], [5.86, 8.458, 8.089], [8.79, 8.458, 8.089], [11.719, 8.458, 8.089], [4.395, 7.612, 6.539], [7.325, 7.612, 6.539], [10.255, 7.612, 6.539], [13.184, 7.612, 6.539], [2.93, 5.074, 6.539], [5.86, 5.074, 6.539], [8.79, 5.074, 6.539], [11.72, 5.074, 6.539], [1.465, 2.537, 6.539], [4.395, 2.537, 6.539], [7.325, 2.537, 6.539], [10.255, 2.537, 6.539], [0.0, -0.0, 6.539], [2.93, -0.0, 6.539], [5.86, -0.0, 6.539], [8.79, -0.0, 6.539], [11.72, 3.384, 5.5], [4.396, 5.921, 5.5], [7.326, 5.921, 5.5], [10.255, 5.921, 5.5], [10.255, 0.846, 5.5], [2.931, 3.384, 5.5], [5.861, 3.384, 5.5], [8.79, 3.384, 5.5], [8.79, -1.691, 5.5], [1.466, 0.846, 5.5], [4.396, 0.846, 5.5], [7.326, 0.846, 5.5], [13.185, 5.921, 5.5], [5.861, 8.458, 5.5], [8.79, 8.458, 5.5], [11.72, 8.458, 5.5], [11.35, 1.702, 15.607], [14.714, 4.996, 15.593], [18.445, 7.598, 15.599], [16.237, 0.781, 15.621], [20.114, 3.444, 15.611], [13.278, 9.267, 15.598], [8.598, 2.512, 19.698], [12.249, 5.466, 19.735], [15.907, 8.427, 19.726], [13.716, 1.236, 19.736], [17.37, 4.202, 19.705], [21.04, 7.162, 19.711], [11.115, 1.733, 23.516], [14.777, 4.693, 23.516], [18.44, 7.653, 23.516], [16.242, 0.464, 23.516], [19.904, 3.424, 23.516], [13.312, 8.922, 23.516], [8.551, 2.367, 27.265], [12.214, 5.327, 27.265], [15.876, 8.288, 27.265], [13.679, 1.099, 27.265], [17.341, 4.059, 27.265], [21.003, 7.019, 27.265]]}, "work_of_adhesion_is_capped": "The calculated work to part is larger than the metal's own work of cohesion, so the work of adhesion is the latter. The work to part is the interface's, and a margin of under about 0.1 J/m² doesn't settle which would break first.", "run_times": ["search of a film's placings with PET-MAD (120 atoms): 61 s on 16 vCPUs (Intel Xeon).", "r²SCAN+rVV10 relaxation of a slab, 6 runs (24 to 120 atoms): 42 to 2,282 s each on 16 vCPUs (AMD EPYC, Intel Xeon)."]}